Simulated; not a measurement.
{"material": "amorphous Fe₆₇B₂₂C₆Ta₅", "nominal_atomic_percent": {"B": 22.0, "C": 6.0, "Fe": 67.0, "Ta": 5.0}, "how_its_cells_were_made": "The learned potential PET-OMat-S 1.0 cooled 4 melts of about 100 atoms (starting temperature 2400 to 2700 K) at 67 to 73 K/ps, with its pressure corrected to DFT's, to 45% of their starting temperature, and then to 300 K in a few ps. VASP, in r²SCAN at one k-point, with collinear spin from a ferromagnetic start, then relaxed each glass's atoms and volume at 0 K. So fast a quench leaves more disorder than a real glass has, and the composition may really crystallise or unmix.", "cell": "Number 2 of 4. One cell's values scatter about the glass's.", "atoms_in_the_cell": {"B": 23, "C": 6, "Fe": 69, "Ta": 5}, "structure": {"method": "A learned potential's quench, relaxed in r²SCAN by VASP.", "cubic_cell_side_angstrom": 10.195, "positions_angstrom": {"B": [[6.59, 2.64, 8.57], [1.0, 7.98, 6.14], [7.4, 1.9, 9.95], [5.05, 5.16, 1.16], [5.92, 6.41, 7.23], [8.52, 4.49, 7.01], [2.66, 3.16, 9.88], [9.67, 5.24, 8.11], [0.72, 1.17, 3.85], [9.2, 9.4, 8.44], [9.54, 9.05, 2.67], [2.48, 4.18, 8.31], [5.29, 6.02, 2.62], [1.11, 2.94, 4.93], [2.33, 9.44, 1.16], [2.2, 6.09, 8.75], [3.38, 8.28, 2.04], [5.64, 2.36, 3.26], [5.44, 9.93, 8.08], [4.52, 9.45, 4.87], [4.32, 1.43, 2.61], [0.02, 4.0, 1.22], [6.43, 7.37, 9.43]], "C": [[1.7, 6.53, 3.44], [3.47, 1.44, 6.55], [8.69, 6.17, 4.2], [7.79, 0.63, 4.85], [3.03, 5.63, 5.71], [2.33, 9.84, 8.14]], "Fe": [[4.3, 1.36, 4.78], [6.57, 1.34, 1.59], [0.27, 6.96, 9.06], [6.68, 3.9, 0.16], [7.76, 5.98, 8.45], [1.08, 9.98, 9.63], [4.7, 7.87, 8.29], [8.97, 7.11, 2.33], [0.86, 5.9, 1.72], [8.73, 4.75, 2.64], [6.28, 4.32, 7.26], [9.03, 5.43, 0.25], [5.21, 1.39, 9.69], [3.31, 6.18, 2.4], [4.12, 3.82, 3.42], [7.82, 2.45, 6.66], [7.15, 8.36, 7.61], [6.22, 9.3, 9.96], [2.05, 3.79, 1.62], [0.19, 6.84, 4.59], [1.4, 8.22, 2.68], [1.87, 4.8, 4.2], [4.83, 7.42, 0.75], [0.9, 4.61, 9.55], [0.45, 9.4, 4.6], [7.28, 8.92, 1.95], [7.3, 0.62, 8.37], [3.32, 5.17, 10.19], [9.67, 1.28, 8.32], [9.41, 7.69, 7.0], [6.27, 0.1, 6.05], [8.81, 0.65, 3.13], [0.66, 2.27, 0.05], [2.52, 1.64, 8.33], [5.21, 1.81, 7.25], [0.09, 2.97, 3.04], [8.69, 10.1, 6.5], [0.76, 9.84, 7.07], [3.82, 9.81, 6.85], [3.04, 9.96, 3.35], [6.11, 0.25, 3.65], [0.72, 0.46, 1.92], [1.34, 5.84, 6.83], [9.48, 4.4, 5.04], [5.88, 3.12, 5.21], [4.71, 9.83, 1.53], [8.76, 0.3, 0.35], [0.05, 8.38, 0.82], [6.96, 6.34, 1.04], [1.87, 1.09, 5.57], [4.41, 3.08, 1.2], [3.62, 9.64, 9.53], [8.65, 2.61, 1.27], [2.41, 7.48, 0.21], [6.39, 4.21, 2.64], [4.45, 3.49, 8.74], [2.86, 1.29, 0.94], [7.74, 2.58, 3.83], [8.59, 3.45, 8.88], [5.14, 8.04, 3.3], [2.43, 2.23, 3.36], [8.36, 8.07, 9.74], [3.85, 5.76, 7.51], [7.62, 6.15, 5.95], [6.98, 6.45, 3.57], [2.19, 7.96, 7.85], [9.61, 1.7, 5.3], [5.64, 7.98, 5.77], [5.45, 5.64, 9.27]], "Ta": [[8.04, 8.55, 4.6], [0.46, 3.25, 7.21], [5.05, 5.63, 5.0], [3.15, 3.5, 6.15], [2.86, 7.62, 4.98]]}}, "density": {"method": "The volume that VASP's r²SCAN gave after the learned potential's quench.", "known_error": "Against 31 measured amorphous metals it was 3% high on average, and its root-mean-square error in a change was 9%.", "g_per_cm3": 7.96}}